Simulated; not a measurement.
{"formula": "Ca3Pd2Au", "space_group": "P4/mmm", "property": "relaxed structure and formation energy", "method": {"name": "r²SCAN", "program": "dft", "known_error": "On alloys and other crystals with few anions or none in our tests, it missed measured formation enthalpies by 0.05 eV per atom and volumes by 1.5% on average. Its competing phases and elements may have used any of our builds. Put on one zero, their energies agreed within 0.13 meV per atom in nine of ten, but about one magnetic run in fifty ended in another state."}, "notes": ["A learned potential took the relaxation's first steps, and DFT finished it. No distortion of lower symmetry was looked for, except any that an order of spins or orbitals brings, so the crystal may be unstable against one.", "The values with spin–orbit coupling rest on a further run, with no atom moved. All the others leave it out.", "The hull is built from a list of measured and predicted phases of these elements, in the same method. Most of those were relaxed by a learned potential and then loosely by DFT, which in a few left the potential's cell as it was.", "In our tests the cohesive energies of 22 transition metals missed by 0.4 eV per atom on average, and a compound carries its elements' errors in proportion.", "The states at the Fermi level are averaged over about 0.1 eV.", "A label such as Ca1 counts that element's sites, in the structure's order.", "The formation energy is relative to fcc Ca, fcc Pd (ferromagnetic in r²SCAN, unlike the real metal; the moments lower that metal by about 10 meV per Pd atom) and fcc Au."], "values": {"formation_energy_eV_per_atom": -0.723, "energy_above_hull_meV_per_atom": 25, "cohesive_energy_eV_per_atom": 3.7, "band_gap_eV": 0.0, "states_at_fermi_level_per_eV_per_atom": 0.34, "unenhanced_sommerfeld_coefficient_mJ_per_K2_per_mol_of_atoms": 0.8, "density_g_per_cm3": 6.61, "volume_Å3_per_atom": 22.18, "magnetic_order": "none", "formation_energy_with_spin_orbit_eV_per_atom": -0.718, "band_gap_with_spin_orbit_eV": 0.0, "states_at_fermi_level_with_spin_orbit_per_eV_per_atom": 0.37, "dimensions_of_bonding": 3, "is_polar": false, "nearest_neighbours_Å": {"Ca–Pd": 3.04, "Ca–Au": 3.11}, "neighbours": {"Ca1": "8 Pd at 3.04 Å and 6 Ca (2 at 3.44 and 4 at 3.55 Å)", "Ca2": "4 Pd at 3.05 Å, 4 Au at 3.11 Å and 5 Ca (1 at 3.44 and 4 at 3.55 Å)", "Pd": "8 Ca (4 at 3.04 and 4 at 3.05 Å), 5 Pd (1 at 3.43 and 4 at 3.55 Å) and 1 Au at 3.57 Å", "Au": "8 Ca at 3.11 Å, 4 Au at 3.55 Å and 2 Pd at 3.57 Å"}, "lowest_mixture_of_other_formulas": [{"formula": "Ca4Pd3Au", "space_group": "Pmm2", "share_of_atoms": 0.667, "formation_energy_eV_per_atom": -0.73, "structure_is_by_analogy": true}, {"formula": "Ca2PdAu", "space_group": "P2_1/m", "share_of_atoms": 0.333, "formation_energy_eV_per_atom": -0.785, "structure_is_from": "Alexandria"}], "energy_above_that_mixture_meV_per_atom": 25}, "structure": {"cell": {"a": 3.55, "c": 10.561}, "sites": [["Ca", "1a", 0, 0, 0], ["Ca", "2g", 0, 0, 0.3259], ["Pd", "2h", 0.5, 0.5, 0.1624], ["Au", "1d", 0.5, 0.5, 0.5]], "relaxed_in": "r²SCAN", "before_relaxation": {"source": "a calculated one from the Alexandria database", "space_group": "P4/mmm", "cell": {"a": 3.562, "c": 10.756}, "sites": [["Ca", "1a", 0, 0, 0], ["Ca", "2g", 0, 0, 0.3235], ["Pd", "2h", 0.5, 0.5, 0.1627], ["Au", "1d", 0.5, 0.5, 0.5]]}}, "notes_on_the_results": {"notes": ["Another structure of this formula, one from Alexandria in space group Cmmm, lies 1 meV per atom below the crystal, which counts as a tie, and has nearly the same volume.", "No lower state came from starting with parallel spins."]}, "run_times": {"relaxation_and_ground_state": ["The learned potential PET-MAD, first guess at the structure, which DFT may not use (6 atoms): 11 s on 4 vCPUs (AMD EPYC).", "r²SCAN single point, 5 runs (6 atoms): from 6 s (256 k-points, light settings) to 13 s (726 k-points) on 4 vCPUs (AMD EPYC), summing to 49 s.", "r²SCAN relaxation (6 atoms, 288 k-points, 5 steps): 14 s on 4 vCPUs (AMD EPYC).", "r²SCAN single point with band energies (6 atoms, 324 k-points, bands at 164 k-points): 13 s on 4 vCPUs (Intel Xeon).", "r²SCAN single point with density of states (6 atoms, 128 k-points, 1,024-point k-mesh for the density of states): 13 s on 4 vCPUs (Intel Xeon).", "r²SCAN+SOC single point with density of states (6 atoms, 128 k-points, 1,024-point k-mesh for the density of states): 17 s on 16 vCPUs (AMD EPYC).", "Together these used 11 vCPU-minutes."]}}